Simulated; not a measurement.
{"formula": "Zr2PdZn2", "space_group": "P4/mbm", "property": "optical response and colour of a metal", "method": {"name": "r²SCAN", "program": "dft", "known_error": "In our tests on 21 metals, its reflectance near 633 nm missed the measured one by 4 percentage points in the median, but by 19 to 28 in copper, TiN and AuAl₂, and in an earlier test by 38 in VN."}, "notes": ["The spectrum is that of independent particles, without local fields or spin–orbit coupling. The free electrons' damping isn't calculated, but taken as 0.1 eV. The transitions between bands are smeared by 0.1 eV, and their lifetimes, which would smooth peaks and dips, are left out.", "A reflectance is a flat surface's at normal incidence, and the colour is that of its mirror reflection in daylight. They and ε are means over polarisations. The film is free-standing and has that mean ε, and the sunlight is AM1.5G. The sphere is far smaller than the wavelength, and a value for a range is a mean over photon energy.", "The lowest plasmon is taken as the first energy at which ε₁ rises through zero with an ε₂ under 2, or under 5 if that zero is sharp. The strongest peak of energy loss can lie far higher. Over 8 eV ε₁ often grazes zero, so the plasmon can be many eV wide, and another zero could have counted. Its energy hasn't been tested against measurement."], "structure": {"cell": {"a": 6.733, "c": 3.903}, "sites": [["Zr", "4g", 0.1712, 0.6712, 0], ["Pd", "2b", 0, 0, 0.5], ["Zn", "4h", 0.37, 0.87, 0.5]], "relaxed_in": "r²SCAN", "starting_structure": "a calculated one from the Alexandria database"}, "values": {"unscreened_plasma_energy_of_free_electrons_eV": 3.34, "least_unscreened_plasma_energy_over_polarisations_eV": 2.37, "polarisation_of_plasmon_and_onset": "along c", "lowest_plasmon_eV": 14.5, "interband_onset_eV": null, "reflectance_percent": {"450 nm": 46, "550 nm": 52, "633 nm": 56, "650 nm": 55}, "permittivity_at_633_nm": {"ε1": -2.8, "ε2": 22}, "interband_ε2": {"0.5 eV": 52, "0.75 eV": 48, "1 eV": 29, "1.25 eV": 25, "1.5 eV": 24, "2 eV": 20, "3 eV": 13, "5 eV": 6.2}, "plasmonic_quality_−ε1/ε2_at_633_nm": 0.13, "colour_CIELAB": {"L*": 77, "a*": 1, "b*": 6, "C*": 6}, "sunlight_absorbed_by_an_opaque_piece_percent": 44, "daylight_through_a_10_nm_film_percent": 27, "width_of_hyperbolic_range_eV": 0.0, "absorption_of_a_small_sphere_in_water_um2_per_um3": {"400 to 700 nm": 16, "700 to 1350 nm": 5.7}, "mean_interband_ε2_from_800_to_2500_nm": 35}, "ground_state": {"method": "r²SCAN", "program": "dft", "energy_above_hull_meV_per_atom": 66, "magnetic_order": "none"}, "notes_on_the_results": {"notes": ["The free electrons' plasma energy is 3.34 eV (2.4 across c and 4.7 along c). The plasmon is given for light polarised along c, where the crystal conducts best. That polarisation's ε₁ first rises through zero at 1.74 eV, but with an ε₂ of 13 that is too damped to count as a plasmon. The lowest zero that is sharp, or has little loss, is the plasmon at 14.50 eV. By axis, the lowest plasmons are: 6.01 eV (a zero at 0.34 eV is too damped) across c and none under 8 eV (a zero at 1.74 eV is too damped) along c.", "Up to 8 eV, the mean ε₂ of the transitions between bands has a local peak of 9.2 at 6.9 eV. For light polarised along c, the ε₂ of the transitions between bands is already over 1 at 0.3 eV, the lowest energy that is looked at, so no onset is given. A clear window, in which it stays under 1 just above the plasmon, is looked for only where the plasmon lies under 5 eV.", "At 633 nm, by axis, ε is −5.6 + 26i across c and 2.7 + 13i along c. Depending on the polarisation, it reflects 62% across c and 43% along c, a contrast of 19 points.", "The absorption of a small sphere of it in water has no strong, clear peak between 0.5 and 5 eV, but rises to 73 μm² per μm³ by 5 eV. The sphere's plasmon needs ε₁ near −3.5 and a small ε₂.", "From 1.81 eV to 2.91 eV, ε₁ is negative for one polarisation and positive for another, and that is the widest of several such stretches. But to count as hyperbolic it has to be larger in size than ε₂ in both, and no such range is 0.05 eV wide. Within that stretch it comes nearest at 2.19 eV, where ε is −5.0 + 17i across c and 3.9 + 14i along c."]}, "run_times": {"this_property": ["r²SCAN single point with independent-particle optics (10 atoms, 350 k-points, 175-point k-mesh for the optics, 151 bands, k·p interpolation between the k-points): 75 s on 4 vCPUs (AMD EPYC)."]}}